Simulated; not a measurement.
{"formula": "ZnCo2S4", "space_group": "Fd-3m", "property": "lattice thermal conductivity", "of": {"temperature_K": 300}, "method": {"name": "the phonons' Boltzmann equation with three-phonon, four-phonon and isotope scattering, and wave-like tunnelling between branches, on forces from r²SCAN", "program": "The DFT code, phono3py 4.13 and FourPhonon 1.3, with our own scripts for the force constants", "known_error": "In our test of r²SCAN near 300 K on 44 crystals that are bonded in three dimensions, it lay typically 13% above single crystals' measured values and 50% above polycrystals', and one in ten was off by a factor of 2."}, "notes": ["The conductivity is a mean over directions, for the perfect lattice as it is at 0 K, whether or not that survives to this temperature.", "The force constants were fitted to the forces in 44 randomly displaced supercells, with Born charges found by perturbation theory with r²SCAN.", "The strongest bonds set the cubic forces' share, which says little of a loosely held atom.", "The carriers' medians are weighted by the heat that each mode carries, and that of the free path needn't be the product of the other two. These medians follow whichever modes still carry the heat, so more scattering can raise them.", "Branches are counted from the lowest at each wavevector.", "The phonons' mesh has 729 wavevectors, and a listed mode's share of the heat is that of all its equivalent wavevectors together. The modes nearest Γ also stand for the longer waves that the mesh misses, so their shares, and those of the lowest frequencies, depend on the mesh.", "Tunnelling between branches is in the conductivity, and is left out of the shares of the heat and of the medians.", "The crystal is taken as perfectly ordered, and any mixing of its elements on one kind of site, as in a solid solution, would usually lower the conductivity, and greatly if their masses differ widely.", "Wavevectors q are in the reciprocal axes of the conventional cell."], "structure": {"origin_choice": 2, "cell": {"a": 9.582}, "sites": [["Zn", "8a", 0.125, 0.125, 0.125], ["Co", "16d", 0.5, 0.5, 0.5], ["S", "32e", 0.2647, 0.2647, 0.2647]], "relaxed_in": "r²SCAN", "starting_structure": "a calculated one from the Materials Project"}, "values": {"conductivity_W_per_m_K": 28, "isotopically_pure_conductivity_W_per_m_K": 28, "conductivity_in_100_nm_grains_W_per_m_K": 11, "frequency_below_which_heat_is_carried_in_100_nm_grains_cm-1": {"50%": 98, "90%": 247}, "percent_of_heat_by_the_lowest_three_branches_in_100_nm_grains": 64, "lattice_thermal_diffusivity_mm2_per_s": 12, "isochoric_heat_capacity_MJ_per_m3_K": 2.26, "heat_carriers": {"median_free_path_nm": 180, "median_speed_km_per_s": 3.4, "median_lifetime_ps": 43, "percent_of_heat_capacity_that_carries_half_the_heat": 0.98}, "frequency_below_which_heat_is_carried_cm-1": {"50%": 70, "90%": 179}, "percent_of_heat_by_frequency_cm-1": {"0 to 25": 11, "25 to 50": 25, "50 to 75": 19, "75 to 100": 21, "100 to 125": 9, "125 to 150": 1, "150 to 175": 3, "175 to 200": 4, "200 to 225": 1, "225 to 250": 2, "over 250": 4}, "percent_of_heat_by_branch": {"1": 29, "2": 32, "3": 23, "4": 1, "5": 1, "6": 0, "7 to 42": 14}, "modes_that_carry_the_most_heat": [{"branch": 3, "at": "q = (1/9, 1/9, 1/9)", "equivalent_wavevectors": 8, "frequency_cm-1": 45, "speed_km_per_s": 6.6, "lifetime_ps": 96, "percent_of_heat": 5.8}, {"branch": 1, "at": "q = (1/9, 1/9, 1/9)", "equivalent_wavevectors": 8, "frequency_cm-1": 23, "speed_km_per_s": 3.4, "lifetime_ps": 330, "percent_of_heat": 5.3}, {"branch": 2, "at": "q = (1/9, 1/9, 1/9)", "equivalent_wavevectors": 8, "frequency_cm-1": 23, "speed_km_per_s": 3.4, "lifetime_ps": 330, "percent_of_heat": 5.3}, {"branch": 3, "at": "q = (1/3, 1/9, 1/9)", "equivalent_wavevectors": 24, "frequency_cm-1": 81, "speed_km_per_s": 6.0, "lifetime_ps": 38, "percent_of_heat": 3.9}, {"branch": 3, "at": "q = (2/9, 0, 0)", "equivalent_wavevectors": 6, "frequency_cm-1": 48, "speed_km_per_s": 6.1, "lifetime_ps": 89, "percent_of_heat": 3.2}, {"branch": 3, "at": "q = (2/9, 2/9, 0)", "equivalent_wavevectors": 12, "frequency_cm-1": 70, "speed_km_per_s": 6.1, "lifetime_ps": 54, "percent_of_heat": 3.1}, {"branch": 2, "at": "q = (1/3, 1/9, 1/9)", "equivalent_wavevectors": 24, "frequency_cm-1": 48, "speed_km_per_s": 3.5, "lifetime_ps": 81, "percent_of_heat": 3.0}, {"branch": 1, "at": "q = (1/3, 1/9, 1/9)", "equivalent_wavevectors": 24, "frequency_cm-1": 46, "speed_km_per_s": 3.7, "lifetime_ps": 72, "percent_of_heat": 3.0}], "heat_capacity_weighted_anharmonic_linewidth_percent_of_frequency": 0.47, "cubic_forces_at_classical_thermal_displacements_percent_of_harmonic": 14, "four_phonon_percent_of_heat_carrying_phonons_scattering": 4, "tunnelling_percent_of_conductivity": 1}, "ground_state": {"method": "r²SCAN", "program": "dft", "energy_above_hull_meV_per_atom": 5, "magnetic_order": "none"}, "notes_on_the_results": {"notes": ["The conductivity would be 5% higher without four-phonon scattering, and 1% lower in the relaxation-time approximation.", "Our own correction for the longest sound waves, which phono3py's mesh samples poorly, gives 12% of the conductivity.", "The grains' walls are taken to scatter every phonon. The conductivity in grains includes 0.28 W/(m K) of tunnelling, which was calculated again with the walls' scattering added to the modes' widths.", "By the fitted force constants, the lowest optical mode at Γ is 132 cm⁻¹, with 87% of its kinetic energy on Zn and 13% on S; and the lowest mode of the waves that double the cell, at L, is 84 cm⁻¹, moving the atoms mostly across the wavevector, with 40% of its kinetic energy on S, 35% on Co and 25% on Zn. A mode can be low because its atoms are heavy, so these shares needn't show which atom is held most loosely.", "A separate calculation of its harmonic spectrum, by frozen waves, found no imaginary mode at its own wavevectors.", "The remaining notes are on the crystal's structure and ground state.", "At its size, the gap in r²SCAN is typically 20 to 40% too narrow, by our tests, and can be under half the real one."]}, "run_times": {"this_property": ["Drawing of randomly displaced supercells: 1 s on 4 vCPUs (AMD EPYC).", "r²SCAN single point, 44 runs: from 8 s (42 atoms, 12 k-points) to 27 s (70 atoms, 12 k-points) on 16 vCPUs, summing to 11 min.", "r²SCAN single point, 4 runs (42 atoms, 9 k-points): 21 to 25 s each on 4 vCPUs (AMD EPYC), summing to 92 s.", "r²SCAN DFPT permittivity and Born charges with their ground state (14 atoms, 5×5×5 k-mesh, further k-points of its own for the field's response): 17 s on 16 vCPUs (AMD EPYC).", "phono3py and FourPhonon, phonon Boltzmann transport with three-phonon scattering and randomly sampled four-phonon processes, after a fit of force constants to given forces (14 atoms, 729 three-phonon q-points): 90 s on 16 vCPUs (AMD EPYC).", "Together these used 3.5 vCPU-hours."]}}